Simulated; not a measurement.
{"material": "amorphous Zr₆₁Si₂₉Y₁₀ oxide", "family": "amorphous high-κ oxides", "design": {"base": "Zr", "second": "Y", "second_percent": 10, "third": "Si", "third_percent": 29, "fourth": null, "fourth_percent": 0, "nitrogen": 0}, "nominal_atomic_percent": {"O": 66.1, "Si": 9.83, "Y": 3.39, "Zr": 20.68}, "method": "The learned potential PET-MAD-S 1.6 cooled 6 melts of about 101 atoms (starting temperature 3800 to 4300 K) at 84 to 95 K/ps, with its pressure corrected to DFT's, to 45% of their starting temperature, and then to 300 K in a few ps. r²SCAN+rVV10 then relaxed each glass's atoms and volume at 0 K. Springs kept the hot anions from pairing. So fast a quench leaves more disorder than a real glass has, and the composition may really crystallise or unmix. VASP then calculated the cells in r²SCAN+rVV10 at one k-point, without spin. A cell counts as relaxed if no force is over 0.15 eV/Å. A learned potential proposes how the ions follow a strain or a field, and directions in which it slides are pinned. That can leave one cell's modulus a fifth too high. The moduli are Voigt's averages, an upper bound. Neighbours are counted within 1.32 times the cation's usual distance to its three nearest anions, and their means are over the cations. The mean bond length averages each kind of bond's median. The formation energy is from the elements' crystals and molecules, whose runs had their own cutoff and k-meshes, with no correction. The electrons' responses are plain r²SCAN's. The spectrum is of independent electrons on a finer mesh, with the empty bands raised by HSE06's shift. Tauc's line is fitted where α is 30,000 to 200,000 per cm, and no gap is given where it ends well below the cells' lowest transitions. The index is at 633 nm, from ε∞ in a finite field, with that spectrum's dispersion.", "check_against_measurements": {"summary": "Against measurements on dense films and bulk glasses of oxides and oxynitrides, this method's mean error, and its root-mean-square error in a change, were: density 1% low and 5% (45 cases); Young's modulus 18% low and 21% (29 cases); index 1% high and 3% (34 cases); dielectric constant κ 3% low and 37% (76 cases); Tauc gap 13% low and 23% (31 cases, and 1 with no value). Over amorphous materials of all sorts, they were 1% high and 2% for 50 bond lengths, and 1% high and 13% for 53 coordination numbers. No formation energy or thermal conductivity was compared.", "properties": {"density": {"bar": "met", "least_change_taken_as_resolved": "12%"}, "Young's modulus": {"bar": "missed, with an error in a change of 21% (23% among films), against a bar of 11% and 64% for predicting no change", "least_change_taken_as_resolved": "26%"}, "refractive index": {"bar": "missed, with an error in a change of 4.1% among films, against a bar of 3.5% and 19% for predicting no change", "least_change_taken_as_resolved": "7%"}, "dielectric constant κ": {"bar": "missed, with an error in a change of 37% (45% among films), against a bar of 15% and 90% for predicting no change", "least_change_taken_as_resolved": "57%"}, "Tauc gap": {"bar": "missed, with an error in a change of 23%, against a bar of 9% and 39% for predicting no change", "least_change_taken_as_resolved": "26%"}, "mean bond length": {"bar": "missed, with an error in a change of 2.7% among films, against a bar of 2% and 22% for predicting no change", "least_change_taken_as_resolved": "4%"}, "mean coordination number": {"bar": "missed, with an error in a change of 13% (15% among films), against a bar of 10% and 69% for predicting no change", "least_change_taken_as_resolved": "17%"}}}, "known_limit": "In the comparison with measurements, five of nine films with much La or Zr had a calculated κ of 1.6 to 1.8 times the measured one, though two of LaLuO₃ had a third too little. So a rise in κ that comes from adding either may not be real.", "density_g_per_cm3": {"mean": 4.501, "standard_error": 0.057, "cells": 6}, "youngs_modulus_gpa": {"mean": 110.614, "standard_error": 5.502, "cells": 6}, "refractive_index": {"mean": 1.949, "standard_error": 0.012, "cells": 4}, "static_dielectric_constant": {"mean": 14.484, "standard_error": 0.456, "cells": 4}, "tauc_gap_ev": {"mean": 5.403, "standard_error": 0.113, "cells": 4}, "mean_coordination": {"mean": 5.655, "standard_error": 0.064, "cells": 6}, "mean_bond_length_angstrom": {"mean": 2.046, "standard_error": 0.007, "cells": 6}, "formation_energy_ev_per_atom": {"mean": -3.458, "standard_error": 0.006, "cells": 6}, "reuss_lower_bound_on_youngs_modulus_gpa": 101.723, "neighbours": {"O": {"Si": {"number": 0.6, "median_distance_angstrom": 1.631}, "Y": {"number": 0.318, "median_distance_angstrom": 2.31}, "Zr": {"number": 1.98, "median_distance_angstrom": 2.128}}, "Si": {"O": {"number": 4.017, "median_distance_angstrom": 1.631}}, "Y": {"O": {"number": 6.4, "median_distance_angstrom": 2.31}}, "Zr": {"O": {"number": 6.317, "median_distance_angstrom": 2.128}}}, "spectrum": {"note": "Near and below the gap it includes the defect states that so fast a quench leaves.", "photon_energy_ev": [4.4, 4.9, 5.4, 5.9, 6.4, 6.9, 7.4, 7.9, 8.4], "epsilon_2": [0.0, 0.0, 0.043, 0.346, 1.291, 2.7, 3.626, 4.051, 4.097]}, "notes_on_the_results": {"remarks": ["HSE06's highest filled and lowest empty levels at Γ, which may be a defect's, lie 5.39, 5.53, 4.99, 5.16 eV apart in the cells. It puts the six levels on each side of the gap 1.16 eV further apart, on average, than r²SCAN does.", "Tauc's line is fitted to the cells' mean r²SCAN spectrum of independent electrons, raised by that much, where α is 30,000 to 200,000 cm⁻¹. α first reaches 10,000 cm⁻¹ at 5.50 eV and 100,000 cm⁻¹ at 6.20 eV.", "The cells' own indices are 1.940, 1.946, 1.984, 1.927, and those cells' mean density is 4.436 g/cm³."]}, "run_times": ["melt and quench on the learned potential PET-MAD-S 1.6 (with VASP's single points, to correct its pressure), 6 runs (98 to 103 atoms): 6,586 to 7,654 s each on 4 vCPUs (AMD EPYC).", "r²SCAN+rVV10 relaxation in VASP, 6 runs (98 to 103 atoms): 299 to 1,229 s each on 16 vCPUs (AMD EPYC).", "r²SCAN response to a field in VASP, 4 runs (98 to 103 atoms): 1,284 to 2,010 s each on 16 vCPUs (AMD EPYC).", "r²SCAN+rVV10 force constants in VASP, 4 runs (98 to 103 atoms): 430 to 683 s each on 16 vCPUs (AMD EPYC, Intel Xeon).", "r²SCAN+rVV10 elastic constants in VASP, 6 runs (98 to 103 atoms): 656 to 1,154 s each on 16 vCPUs (AMD EPYC).", "HSE06 levels in VASP, 4 runs (98 to 103 atoms): 203 to 332 s each on 16 vCPUs (AMD EPYC, Intel Xeon).", "r²SCAN optical spectrum in VASP, 4 runs (98 to 103 atoms): 575 to 1,023 s each on 16 vCPUs (AMD EPYC)."]}